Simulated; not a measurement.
{"formula": "Y3SnTe2", "space_group": "C2/c", "property": "relaxed structure and formation energy", "method": {"name": "r²SCAN+rVV10", "program": "dft", "known_error": "On compounds with a large volume per atom in our tests, it missed measured formation enthalpies by 0.06 eV per atom and volumes by 1.7% on average. Its competing phases and elements may have used any of our builds. Put on one zero, their energies agreed within 0.13 meV per atom in nine of ten, but about one magnetic run in fifty ended in another state."}, "notes": ["A learned potential took the relaxation's first steps, and DFT finished it. No distortion of lower symmetry was looked for, except any that an order of spins or orbitals brings, so the crystal may be unstable against one.", "The values with spin–orbit coupling rest on a further run, with no atom moved. All the others leave it out.", "The hull is built from a list of measured and predicted phases of these elements, in the same method. Most of those were relaxed by a learned potential and then loosely by DFT, which in a few left the potential's cell as it was.", "In our tests the cohesive energies of 22 transition metals missed by 0.4 eV per atom on average, and a compound carries its elements' errors in proportion.", "The states at the Fermi level are averaged over about 0.1 eV.", "A label such as Y1 counts that element's sites, in the structure's order.", "The formation energy is relative to hcp Y (ferromagnetic in r²SCAN+rVV10, unlike the real metal; the moments lower that metal by about 40 meV per Y atom), grey Sn and trigonal Te.", "Our list of phases has no other structure of this formula, so none was compared."], "values": {"formation_energy_eV_per_atom": -1.427, "energy_above_hull_meV_per_atom": 0, "cohesive_energy_eV_per_atom": 5.01, "band_gap_eV": 0.0, "states_at_fermi_level_per_eV_per_atom": 0.31, "unenhanced_sommerfeld_coefficient_mJ_per_K2_per_mol_of_atoms": 0.74, "density_g_per_cm3": 6.02, "volume_Å3_per_atom": 29.44, "magnetic_order": "none", "formation_energy_with_spin_orbit_eV_per_atom": -1.422, "band_gap_with_spin_orbit_eV": 0.0, "states_at_fermi_level_with_spin_orbit_per_eV_per_atom": 0.32, "dimensions_of_bonding": 3, "is_polar": false, "nearest_neighbours_Å": {"Y–Sn": 3.02, "Y–Te": 3.09}, "neighbours": {"Y1": "2 Sn at 3.05 Å and 4 Te (2 at 3.09 and 2 at 3.10 Å)", "Y2": "2 Sn at 3.02 and 3.03 Å and 4 Te at 3.09 to 3.17 Å", "Sn": "6 Y (2 at 3.02, 2 at 3.03 and 2 at 3.05 Å) [octahedron, angles 86 to 92°]", "Te1": "6 Y (2 at 3.09, 2 at 3.12 and 2 at 3.14 Å) [TeY₆ octahedron, angles 85 to 92°]", "Te2": "6 Y (2 at 3.09, 2 at 3.10 and 2 at 3.17 Å) [TeY₆ octahedron, angles 87 to 94°]"}, "lowest_mixture_of_other_formulas": [{"formula": "Y4SnTe3", "space_group": "I4/mmm", "share_of_atoms": 0.667, "formation_energy_eV_per_atom": -1.465, "structure_is_from": "Alexandria"}, {"formula": "Y2SnTe", "space_group": "I4_1/amd", "share_of_atoms": 0.333, "formation_energy_eV_per_atom": -1.3, "structure_is_from": "Alexandria"}], "energy_above_that_mixture_meV_per_atom": -17}, "structure": {"cell": {"a": 7.577, "b": 13.089, "c": 7.563, "beta": 109.57}, "sites": [["Y", "4c", 0.25, 0.25, 0], ["Y", "8f", 0.2351, 0.0787, 0.4974], ["Sn", "4e", 0, 0.9127, 0.25], ["Te", "4e", 0, 0.2542, 0.25], ["Te", "4e", 0, 0.5823, 0.25]], "relaxed_in": "r²SCAN+rVV10", "before_relaxation": {"source": "a calculated one from the Alexandria database", "space_group": "C2/c", "cell": {"a": 7.615, "b": 13.167, "c": 7.594, "beta": 109.55}, "sites": [["Y", "4c", 0.25, 0.25, 0], ["Y", "8f", 0.2356, 0.0789, 0.4972], ["Sn", "4e", 0, 0.9127, 0.25], ["Te", "4e", 0, 0.2543, 0.25], ["Te", "4e", 0, 0.5823, 0.25]]}}, "notes_on_the_results": {"notes": ["Through its 4 Te, Y1 shares edges with 4 Y, and corners with 12 Y (Y–Te–Y 88 to 178°). Through its 4 Te, Y2 shares edges with 5 Y, and corners with 10 Y (Y–Te–Y 85 to 178°). That count leaves out Sn.", "The relaxed crystal is itself among the listed phases, one from Alexandria.", "No lower state came from starting with parallel spins."]}, "run_times": {"relaxation_and_ground_state": ["The learned potential PET-MAD, first guess at the structure, which DFT may not use (12 atoms): 13 s on 4 vCPUs (AMD EPYC).", "r²SCAN+rVV10 single point, 4 runs (12 atoms): from 14 s (3×3×3 k-mesh, spin-polarised) to 55 s (96 k-points, spin-polarised, light settings) on 4 vCPUs (Intel Xeon), summing to 1.9 min.", "r²SCAN+rVV10 single point (12 atoms, 256 k-points): 18 s on 16 vCPUs (AMD EPYC).", "r²SCAN+rVV10 relaxation (12 atoms, 5×5×5 k-mesh, 5 steps): 41 s on 4 vCPUs (Intel Xeon 6975P-C).", "r²SCAN+rVV10 single point with band energies (12 atoms, 135 k-points, bands at 185 k-points): 42 s on 4 vCPUs (Intel Xeon 6975P-C).", "r²SCAN+rVV10 single point with density of states (12 atoms, 63 k-points, 504-point k-mesh for the density of states): 17 s on 16 vCPUs (AMD EPYC).", "r²SCAN+rVV10+SOC single point with density of states (12 atoms, 63 k-points, 504-point k-mesh for the density of states): 64 s on 16 vCPUs (AMD EPYC).", "Together these used 40 vCPU-minutes."]}}